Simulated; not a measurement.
{"formula": "PbNi(SeO3)2", "space_group": "Pnma", "property": "Bader charges", "method": {"name": "r²SCAN+U (U = 2.4 eV on Ni), with Bader's analysis of the density", "program": "our DFT code", "known_error": "In our tests on over 100 crystals, our DFT code's and VASP's mean charges of an element differed by 0.01 e in the median, and by about 0.3 e at most, in perchlorates, where our DFT code's match a calculation with all the electrons."}, "notes": ["A Bader charge is not an oxidation state: in a salt it's usually smaller, and in an alloy it also counts how the atoms share the space.", "Our own script averages the atoms' charges, and gives any maximum of the density on a bond between two like atoms of a non-metal or metalloid to those atoms.", "The values leave out spin–orbit coupling.", "The remaining notes are on the crystal's structure and ground state.", "In our tests on oxides of divalent Mn or Ni, the gap in r²SCAN with a U was mostly too narrow, by up to 1.8 eV.", "With spin–orbit coupling a gap in r²SCAN+U is usually too narrow, so it needn't be nearer the real one than the gap without.", "r²SCAN+U can choose the wrong magnetic order, or give one to a crystal that really has none."], "caution": "The crystal's structure or ground state is in some doubt; see the notes after the results.", "values": {"mean_charges_e": {"Pb": 1.49, "Ni": 1.41, "Se": 2.03, "O": -1.16}, "mean_basin_volumes_Å3": {"Pb": 21.2, "Ni": 8.9, "Se": 14.7, "O": 13.0}}, "structure": {"cell": {"a": 12.779, "b": 5.463, "c": 7.89}, "sites": [["Pb", "4c", 0.1227, 0.25, -0.0026], ["Ni", "4c", 0.4028, 0.25, 0.7989], ["Se", "4c", 0.2074, 0.25, 0.5045], ["Se", "4c", 0.4294, 0.25, 0.2021], ["O", "4c", 0.3388, 0.25, 0.5552], ["O", "4c", 0.4877, 0.25, 0.0145], ["O", "8d", 0.0078, 0.5099, 0.8056], ["O", "8d", 0.2084, 0.0069, 0.3687]], "relaxed_in": "r²SCAN+U (U = 2.4 eV on Ni)", "starting_structure": "a measured one from the Crystallography Open Database"}, "ground_state": {"method": "r²SCAN+U", "program": "our DFT code", "energy_above_hull_meV_per_atom": 0, "magnetic_order": "antiferromagnetic"}, "notes_on_the_results": {"notes": ["The remaining notes are on the crystal's structure and ground state.", "The ground state's band edges weren't searched for again with spin–orbit coupling, so its gap with that may be too wide."]}, "run_times": {"this_property": ["Our DFT code, r²SCAN+U single point with Bader charges (40 atoms, 105 k-points, spin-polarised): 1.8 min on 16 vCPUs (AMD EPYC)."]}}